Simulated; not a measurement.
{"material": "amorphous SiO₂/largely crystalline HfO₂ with an oxide layer of 50% Ra and 50% Zr", "family": "dipole layers between amorphous silica and largely crystalline hafnia", "design": {"dopant": "Zr", "codopant": "Ra", "share": 50}, "added_cations_1e14_per_cm2": {"Ra": 3.63, "Zr": 3.63}, "method": "Learned potentials made this structure. NEP89 quenched the two films, and PET-MAD relaxed them, and then, with every mass set to 25 u, melted the middle of the stack at 5000 K, held it at 3200 K for 4.5 ps, cooled it to 1400 K in 9 ps and then to 100 K, and relaxed it. r²SCAN at 500 eV (PAW, Γ point, dipole correction) then relaxed it for up to 12 steps, towards 0.12 eV/Å. Atoms tagged 0 stayed where the potentials put them, and those tagged 2 moved as one body. The undoped stacks' and crystalline oxides' values were calculated beforehand in the DFT code, with the same PAW files. A threshold shift is the vacuum step of a blank, which is the same stack with a layer of HfO₂, less this stack's.", "check_against_measurements": "This method missed its check: for six elements, differences between mean shifts were 0.32 V off, where 0.25 was allowed and predicting no change gives 0.44. That supports a large change's direction, and not its size. The other quantities are unchecked. No measured shift was compared for Ra. No measured shift was compared for Zr.", "limits": "There is no silicon channel, gate metal or fixed charge, and the layer was put at the interface by hand. The potentials have no explicit long-range electrostatics. PET-MAD's energies favour large dipoles more than r²SCAN's do, so it probably exaggerates differences between layers. The slab's free faces can set its gap. The melt's height is fixed by an assumed volume for each oxide, which the added thickness mostly repeats.", "note": "This is one small glass. Its step scatters from glass to glass by 0.6 to 1.2 V, depending on the layer, so only the mean of many is a prediction. A state's shares are as the DFT code divides it among the atoms, and another division would give other shares.", "zero_of_the_shifts": "The blank only adds HfO₂ to HfO₂, which should shift nothing, yet its vacuum step lies 0.26 ± 0.05 V from that of the stack with no layer, for an unknown cause. So the zero of these shifts is unsure by about that much, and those from the blank were mostly more negative than the measured ones.", "threshold_shift_of_all_cells_V": {"mean": -0.737, "standard_error": 0.071, "cells": 128, "mean_from_the_stack_with_no_layer": -0.472}, "r2SCAN": {"vacuum_step_hafnia_less_silica_eV": 0.414, "slab_gap_eV": 3.43, "highest_filled_state_shares": {"Si": 0.0, "O": 0.95, "Hf": 0.04, "Zr": 0.0, "Ra": 0.0}, "lowest_empty_state_shares": {"Si": 0.34, "O": 0.64, "Hf": 0.0, "Zr": 0.01, "Ra": 0.01}, "threshold_shift_V": -2.019, "largest_force_left_eV_per_angstrom": 0.12, "dopants": {"Ra": {"effective_coordination_number": 6.5, "oxygen_bond_angstrom": 2.799, "share_of_its_oxygens_on_Si": 0.37, "share_of_its_oxygens_on_Hf": 0.59}, "Zr": {"effective_coordination_number": 4.77, "oxygen_bond_angstrom": 2.042, "share_of_its_oxygens_on_Si": 0.28, "share_of_its_oxygens_on_Hf": 0.56}}, "Si_O_Si_bridges": 43, "oxygens_on_one_Si": 9, "O_O_bonds": 0}, "structure_from_the_learned_potentials": {"cell_angstrom": [10.5, 10.5, 30.0], "elements": "Si Si O O Si O O Si O Si Si Si O O O O Si Si O O O O Si O O O O O Si O Si O O O O O Si O Si O Si O O O O O O O O O Si O Si Si Si Si O Si O O O O O Si Si O O O O O O Si O Hf O Hf O O O O O O O O O Hf O Hf Hf O O O O O O Hf Hf O Hf Hf O O O O O O Hf Hf O Hf Hf Hf O O Hf O Hf O O Hf O Hf O O Hf Hf O Hf O O O O O O Hf O O O O Hf O Hf O O O Zr Ra Zr Ra O O O O Zr O O Zr O O O O Ra O Ra", "tags": "01100001000110100010110101011010010101101011100000010111000111101101010122212111112121121221121211112112222111212221222222221211222111221122111111111111111111111111", "positions_angstrom": [[4.136, 7.156, 6.516], [8.14, 8.963, 13.069], [7.468, 1.891, 10.83], [8.192, 3.64, 8.835], [0.783, 10.255, 6.168], [3.46, 0.611, 9.201], [5.888, 6.121, 8.735], [10.003, 7.938, 15.23], [10.328, 5.417, 8.113], [1.398, 2.364, 6.662], [1.23, 7.497, 6.088], [6.509, 6.546, 14.12], [8.608, 8.127, 11.727], [1.045, 3.868, 6.238], [2.207, 4.867, 10.129], [9.166, 0.664, 9.034], [3.33, 0.616, 7.593], [4.938, 7.411, 9.132], [0.503, 8.862, 16.072], [4.761, 0.127, 7.054], [5.379, 1.023, 12.335], [6.279, 6.36, 15.694], [5.347, 4.935, 7.713], [3.46, 1.251, 16.161], [4.253, 4.158, 8.622], [6.952, 8.049, 13.68], [7.31, 9.97, 7.269], [0.462, 6.479, 10.599], [10.024, 8.029, 10.99], [4.71, 5.647, 6.397], [8.416, 3.126, 10.355], [0.608, 2.029, 8.043], [0.932, 1.259, 5.533], [1.112, 0.762, 10.262], [3.703, 7.352, 8.075], [7.15, 2.646, 13.309], [5.804, 9.42, 7.338], [3.167, 2.566, 10.711], [8.104, 3.967, 13.076], [8.168, 1.87, 6.888], [10.479, 1.525, 9.434], [9.794, 10.191, 6.765], [9.391, 8.954, 14.095], [7.795, 0.015, 12.766], [2.948, 0.18, 11.901], [0.265, 6.257, 5.644], [1.03, 7.616, 7.717], [5.348, 8.243, 6.27], [2.071, 10.156, 7.187], [5.714, 8.797, 8.841], [7.937, 3.423, 7.261], [9.985, 2.714, 10.401], [8.584, 0.428, 7.512], [2.692, 0.986, 10.544], [3.592, 4.008, 10.094], [1.597, 5.553, 11.482], [6.418, 3.913, 7.084], [10.377, 4.962, 6.551], [2.784, 7.264, 5.66], [4.693, 7.334, 10.726], [0.656, 8.783, 11.766], [8.229, 4.283, 11.474], [2.734, 6.547, 12.128], [0.256, 6.779, 8.882], [6.897, 1.332, 12.273], [7.539, 5.367, 13.678], [2.973, 2.084, 6.964], [9.722, 7.963, 9.39], [0.846, 8.879, 5.317], [9.453, 3.552, 13.824], [8.918, 4.305, 6.306], [4.322, 6.252, 11.864], [3.488, 0.441, 24.619], [10.108, 7.439, 23.155], [5.974, 2.19, 22.855], [8.457, 5.768, 20.533], [5.972, 5.689, 22.862], [4.567, 7.443, 21.067], [8.874, 7.331, 16.175], [7.278, 4.034, 20.29], [4.6, 9.14, 19.06], [9.769, 7.455, 20.886], [0.723, 9.188, 22.863], [9.672, 4.591, 16.247], [0.72, 5.69, 22.868], [0.376, 4.709, 14.665], [7.035, 1.912, 18.854], [2.195, 2.19, 24.247], [5.886, 0.352, 19.488], [8.737, 3.938, 24.624], [8.697, 2.195, 22.659], [0.785, 1.176, 17.054], [9.855, 0.516, 21.0], [3.45, 2.196, 22.663], [7.305, 0.473, 20.917], [10.108, 3.939, 23.152], [3.234, 2.218, 20.604], [1.06, 4.659, 12.645], [0.615, 0.559, 19.173], [8.382, 2.234, 20.536], [5.973, 9.188, 22.86], [7.089, 9.245, 19.055], [9.756, 3.975, 21.079], [3.449, 9.187, 22.666], [3.486, 3.939, 24.621], [8.695, 5.688, 22.667], [2.194, 5.688, 24.252], [3.162, 9.158, 20.489], [9.625, 5.275, 18.871], [8.572, 9.253, 20.547], [2.194, 9.188, 24.25], [0.583, 3.966, 19.522], [8.737, 0.442, 24.614], [8.735, 7.439, 24.625], [7.443, 9.188, 24.248], [7.265, 7.462, 20.992], [10.111, 0.44, 23.147], [6.295, 3.938, 24.673], [3.445, 5.688, 22.665], [7.445, 2.19, 24.244], [3.485, 7.438, 24.62], [4.861, 0.44, 23.149], [6.298, 0.441, 24.673], [1.045, 3.938, 24.679], [3.266, 5.646, 20.442], [7.443, 5.688, 24.25], [4.366, 3.961, 17.187], [5.751, 3.694, 18.82], [1.048, 0.44, 24.673], [1.045, 7.441, 24.683], [6.295, 7.44, 24.676], [9.746, 9.628, 18.911], [4.578, 0.465, 21.034], [9.817, 2.3, 19.057], [4.857, 3.939, 23.148], [8.697, 9.185, 22.665], [1.971, 3.946, 15.603], [2.205, 7.43, 20.296], [0.723, 2.191, 22.86], [4.858, 7.437, 23.149], [2.022, 3.979, 20.971], [5.93, 7.557, 19.545], [1.893, 2.404, 18.985], [2.061, 0.408, 20.636], [2.943, 8.908, 14.806], [2.816, 2.805, 17.166], [8.793, 1.887, 16.424], [2.016, 10.257, 16.29], [0.472, 7.448, 18.388], [4.818, 5.834, 19.019], [4.474, 1.99, 18.921], [1.394, 0.495, 14.288], [7.416, 6.405, 18.71], [8.063, 5.611, 16.994], [7.032, 3.957, 17.243], [2.056, 5.169, 18.696], [1.94, 9.53, 13.236], [4.578, 3.86, 20.809], [5.088, 6.317, 13.279], [0.392, 6.723, 14.571], [4.503, 4.724, 11.272], [3.764, 2.299, 13.667], [2.047, 9.69, 18.319], [3.719, 6.38, 16.399]]}, "structure_after_r2SCAN": {"cell_angstrom": [10.5, 10.5, 30.0], "elements": "Si Si O O Si O O Si O Si Si Si O O O O Si Si O O O O Si O O O O O Si O Si O O O O O Si O Si O Si O O O O O O O O O Si O Si Si Si Si O Si O O O O O Si Si O O O O O O Si O Hf O Hf O O O O O O O O O Hf O Hf Hf O O O O O O Hf Hf O Hf Hf O O O O O O Hf Hf O Hf Hf Hf O O Hf O Hf O O Hf O Hf O O Hf Hf O Hf O O O O O O Hf O O O O Hf O Hf O O O Zr Ra Zr Ra O O O O Zr O O Zr O O O O Ra O Ra", "tags": "01100001000110100010110101011010010101101011100000010111000111101101010122212111112121121221121211112112222111212221222222221211222111221122111111111111111111111111", "positions_angstrom": [[4.136, 7.156, 6.516], [7.862, 9.153, 12.799], [7.418, 2.001, 10.739], [8.192, 3.64, 8.835], [0.783, 10.255, 6.168], [3.46, 0.611, 9.201], [5.888, 6.121, 8.735], [9.793, 8.286, 14.931], [10.328, 5.417, 8.113], [1.398, 2.364, 6.662], [1.23, 7.497, 6.088], [6.313, 6.717, 14.0], [8.436, 8.394, 11.454], [1.045, 3.868, 6.238], [2.129, 4.99, 10.029], [9.166, 0.664, 9.034], [3.33, 0.616, 7.593], [4.938, 7.411, 9.132], [0.429, 9.214, 15.594], [4.761, 0.127, 7.054], [5.072, 1.543, 11.962], [6.127, 6.78, 15.568], [5.347, 4.935, 7.713], [3.167, 1.744, 16.084], [4.253, 4.158, 8.622], [6.748, 8.135, 13.354], [7.31, 9.97, 7.269], [0.345, 6.525, 10.574], [9.911, 8.196, 10.875], [4.71, 5.647, 6.397], [8.422, 3.192, 10.358], [0.608, 2.029, 8.043], [0.932, 1.259, 5.533], [1.092, 0.732, 10.216], [3.703, 7.352, 8.075], [6.988, 2.773, 13.212], [5.804, 9.42, 7.338], [2.935, 2.644, 10.582], [7.93, 4.097, 13.02], [8.168, 1.87, 6.888], [10.468, 1.537, 9.44], [9.794, 10.191, 6.765], [9.116, 9.262, 13.806], [7.308, 0.135, 12.556], [2.868, 0.242, 11.906], [0.265, 6.257, 5.644], [1.03, 7.616, 7.717], [5.348, 8.243, 6.27], [2.071, 10.156, 7.187], [5.714, 8.797, 8.841], [7.937, 3.423, 7.261], [9.982, 2.736, 10.4], [8.584, 0.428, 7.512], [2.668, 1.011, 10.532], [3.48, 4.062, 10.048], [1.476, 5.605, 11.421], [6.418, 3.913, 7.084], [10.377, 4.962, 6.551], [2.784, 7.264, 5.66], [4.65, 7.352, 10.706], [0.547, 8.884, 11.687], [8.205, 4.383, 11.429], [2.591, 6.628, 12.035], [0.256, 6.779, 8.882], [6.614, 1.561, 12.1], [7.286, 5.482, 13.575], [2.973, 2.084, 6.964], [9.702, 7.996, 9.273], [0.846, 8.879, 5.317], [9.252, 3.741, 13.835], [8.918, 4.305, 6.306], [4.168, 6.306, 11.832], [2.998, 1.222, 24.418], [9.618, 8.219, 22.954], [5.484, 2.97, 22.654], [8.005, 6.549, 20.344], [5.482, 6.469, 22.661], [4.112, 8.209, 20.856], [8.712, 7.819, 15.993], [6.844, 4.796, 20.137], [4.152, 9.902, 18.877], [9.298, 8.225, 20.687], [0.233, 9.968, 22.662], [9.425, 5.055, 16.157], [0.231, 6.47, 22.667], [0.11, 5.024, 14.592], [6.56, 2.646, 18.728], [1.705, 2.97, 24.046], [5.426, 1.089, 19.345], [8.247, 4.718, 24.422], [8.208, 2.975, 22.458], [0.375, 1.729, 16.82], [9.388, 1.283, 20.794], [2.96, 2.977, 22.462], [6.844, 1.209, 20.756], [9.618, 4.72, 22.951], [2.744, 2.98, 20.426], [0.967, 4.685, 12.576], [0.153, 1.295, 18.978], [7.938, 2.984, 20.346], [5.483, 9.969, 22.659], [6.633, 9.996, 18.865], [9.319, 4.74, 20.862], [2.959, 9.968, 22.465], [2.996, 4.719, 24.42], [8.205, 6.469, 22.466], [1.704, 6.468, 24.051], [2.688, 9.916, 20.285], [9.182, 6.028, 18.673], [8.116, 10.001, 20.341], [1.704, 9.968, 24.049], [0.146, 4.712, 19.29], [8.247, 1.222, 24.412], [8.245, 8.219, 24.424], [6.953, 9.968, 24.047], [6.793, 8.222, 20.797], [9.621, 1.22, 22.945], [5.806, 4.718, 24.472], [2.956, 6.469, 22.464], [6.955, 2.97, 24.042], [2.995, 8.219, 24.419], [4.371, 1.22, 22.948], [5.808, 1.221, 24.472], [0.556, 4.718, 24.478], [2.801, 6.42, 20.237], [6.953, 6.468, 24.049], [4.086, 4.582, 16.986], [5.34, 4.448, 18.672], [0.558, 1.22, 24.472], [0.555, 8.222, 24.482], [5.805, 8.22, 24.474], [9.268, 10.405, 18.689], [4.093, 1.229, 20.849], [9.369, 3.036, 18.852], [4.367, 4.719, 22.947], [8.207, 9.966, 22.464], [1.778, 4.426, 15.457], [1.738, 8.186, 20.177], [0.233, 2.971, 22.659], [4.368, 8.217, 22.948], [1.553, 4.726, 20.761], [5.476, 8.301, 19.343], [1.431, 3.142, 18.752], [1.581, 1.184, 20.458], [2.86, 9.404, 14.758], [2.589, 3.358, 17.054], [8.26, 2.48, 16.384], [1.662, 10.863, 16.163], [0.068, 8.197, 18.192], [4.372, 6.569, 18.822], [4.002, 2.731, 18.751], [1.217, 0.943, 14.112], [6.969, 7.134, 18.518], [7.826, 6.193, 16.941], [6.734, 4.606, 17.173], [1.628, 5.944, 18.52], [1.696, 9.802, 13.274], [4.114, 4.612, 20.613], [4.852, 6.404, 13.276], [0.053, 7.005, 14.232], [4.345, 4.765, 11.269], [3.354, 2.66, 13.517], [1.614, 10.39, 18.216], [3.418, 6.955, 16.186]]}, "run_times": ["melt and quench of 2 cells with the learned potential PET-MAD, 64 runs (164 atoms): 1,951 to 5,797 s each on 4 vCPUs (AMD EPYC, Intel Xeon).", "r²SCAN relaxation, 128 runs (164 atoms): 260 to 1,866 s each on 16 vCPUs (AMD EPYC, Intel Xeon).", "HSE06 single point, 4 runs (164 atoms): 632 to 1,075 s each on 16 vCPUs (AMD EPYC, Intel Xeon)."]}